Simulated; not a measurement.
{"formula": "CuPO3F·2H2O", "space_group": "P2_1/c", "property": "effective masses", "method": {"name": "r²SCAN+rVV10 without spin–orbit coupling or phonons, as the bare bands' conductivity masses, averaged over each edge's carriers at 300 K", "program": "The DFT code and BoltzTraP2 26.3.1", "known_error": "We have no test on magnets or on bands as narrow as its electrons' and holes', whose masses depend strongly on the functional, and whose real carriers often hop as small polarons."}, "notes": ["The layers lie in the bc plane.", "A carrier's mass is the harmonic mean over directions.", "The distance to the next band is the least at one k-point, among the states within 0.1 eV of the edge.", "The moments are held in their order, which a real crystal may have lost at 300 K. Another order, even of nearly the same energy, can halve or double a heavy mass.", "Values are capped at 50 mₑ. A heavier mass is only rough, and the interpolation's noise can make it far too light.", "Coordinates of k are in the reciprocal axes of the conventional cell.", "The remaining notes are on the crystal's structure and ground state.", "Without a U, the gap in r²SCAN+rVV10 of a compound with moments on an open d shell can be several times too narrow.", "r²SCAN+rVV10 can choose the wrong magnetic order, or give one to a crystal that really has none."], "caution": "Some of these results are doubtful; see the notes after them.", "structure": {"cell": {"a": 7.516, "b": 7.676, "c": 9.07, "beta": 113.58}, "sites": [["Cu", "4e", 0.1152, 0.1861, 0.0526], ["H", "4e", 0.3088, 0.7381, 0.0249], ["H", "4e", 0.4108, -0.0093, 0.1146], ["H", "4e", 0.4423, 0.1705, 0.04], ["H", "4e", 0.497, 0.719, 0.1849], ["P", "4e", 0.0466, 0.5053, 0.817], ["O", "4e", 0.0779, 0.52, 0.6614], ["O", "4e", 0.0802, 0.6774, 0.9066], ["O", "4e", 0.1593, 0.1451, 0.4175], ["O", "4e", 0.3909, 0.1197, 0.1155], ["O", "4e", 0.4396, 0.7136, 0.5854], ["F", "4e", 0.1763, 0.5322, 0.2365]], "relaxed_in": "r²SCAN+rVV10", "starting_structure": "a measured one from the Crystallography Open Database"}, "values": {"electron_mass_mₑ": 26, "electron_masses_by_direction_mₑ": {"along c": 15, "along b": 22, "normal to the bc plane": "over 50"}, "electron_mass_within_layers_mₑ": 18, "electron_density_of_states_mass_mₑ": 21, "effective_density_of_conduction_states_at_300_K_per_cm3": 2.4e+21, "conduction_bottom_at": "near k = (0.55, 0.5, −0.32)", "distance_to_the_next_conduction_band_of_its_spin_eV": 0.0, "hole_mass_mₑ": 8.1, "hole_masses_by_direction_mₑ": {"along c": 4.4, "along b": 7.0, "normal to the bc plane": "over 50"}, "hole_mass_within_layers_mₑ": 5.4, "hole_density_of_states_mass_mₑ": 8.6, "effective_density_of_valence_states_at_300_K_per_cm3": 6.4e+20, "valence_top_at": "zone-boundary point k = (0.5, 0.5, 0)", "distance_to_the_next_valence_band_of_its_spin_eV": 0.0}, "ground_state": {"method": "r²SCAN+rVV10", "program": "dft", "energy_above_hull_meV_per_atom": 0, "magnetic_order": "antiferromagnetic"}, "notes_on_the_results": {"notes": ["The conduction band comes within 0.02 eV of its bottom at the zone-boundary point k = (0.5, 0.5, 0) too.", "Electrons, whose edge lies at a point near k = (0.55, 0.5, −0.32): 14.9 mₑ along c, 21.9 along b and over 940 normal to the bc plane, with a harmonic mean of 26.4. Within the layers the mass runs from 14.9 mₑ along c to 21.9 along b, with a harmonic mean of 17.8. Their band comes within 0.02 eV of that edge at the zone-boundary point k = (0.5, 0.5, 0), where the gap counts as direct. Their density-of-states mass, with all bands and valleys, is 20.8 mₑ. At the edge's own wavevector, the next band of its spin lies 0.05 eV higher. Among the states within 0.1 eV of the edge, that vertical distance falls to zero.", "Holes, whose edge lies at the zone-boundary point k = (0.5, 0.5, 0): 4.41 mₑ along c, 7.01 along b and 710 normal to the bc plane, with a harmonic mean of 8.09. Within the layers the mass runs from 4.41 mₑ along c to 7.01 along b, with a harmonic mean of 5.42. Their density-of-states mass, with all bands and valleys, is 8.65 mₑ. At the edge's own wavevector, the next band of its spin lies 0.17 eV lower. Among the states within 0.1 eV of the edge, that vertical distance falls to zero.", "The gap of these bands, 1.76 eV, is well under HSE06's, 4.36, but HSE06 can overstate the gaps of such compounds, so either may be the nearer."]}, "run_times": {"this_property": ["r²SCAN+rVV10 single point with band energies, 6 runs (48 atoms, 100 k-points, spin-polarised): from 76 s (bands at 1 k-point) to 7.6 min (bands at 320 k-points) on 16 vCPUs (AMD EPYC), summing to 20 min.", "BoltzTraP2, band interpolation and Boltzmann transport (48 atoms, 12 bands, 458 irreducible k-points): 8 s on 4 vCPUs (AMD EPYC).", "Together these used 5.4 vCPU-hours."]}}